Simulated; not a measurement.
{"formula": "C12H20O2", "space_group": "P2_1", "property": "band gap", "method": {"name": "HSE06, without phonons or spin–orbit coupling, but for the values that name the coupling", "program": "dft", "known_error": "In our tests on crystals of molecules or rare-gas atoms, HSE06's gap was 2 to 4.6 eV narrower than our G₀W₀'s and 3.8 narrower than one measured band gap, though 0.3 above one edge of absorption."}, "notes": ["HSE06's band edges were sought on its k-mesh, at points where the ground state's bands lie at or near their edges, and where its own levels pointed to a narrower gap. So a place that symmetry doesn't fix is usually taken from those bands, and is only rough.", "Coordinates of k are in the reciprocal axes of the conventional cell."], "caution": "The crystal's structure or ground state is in some doubt; see the notes after the results.", "structure": {"cell": {"a": 6.979, "b": 7.077, "c": 10.882, "beta": 99.22}, "sites": [["C", "2a", 0.0347, 0.0482, 0.3617], ["C", "2a", 0.0098, 0.4486, 0.7432], ["C", "2a", 0.1063, 0.7799, 0.2296], ["C", "2a", 0.0834, 0.709, 0.6021], ["C", "2a", 0.1828, 0.5, 0.8395], ["C", "2a", 0.2677, 0.6946, 0.8187], ["C", "2a", 0.2871, 0.7151, 0.6802], ["C", "2a", 0.3308, 0.0771, 0.6888], ["C", "2a", 0.3732, 0.1091, 0.1156], ["C", "2a", 0.3986, 0.8881, 0.6509], ["C", "2a", 0.4499, 0.3722, 0.4094], ["C", "2a", 0.4567, 0.7284, 0.9088], ["H", "2a", 0.0072, 0.8432, 0.6105], ["H", "2a", -0.0199, 0.1503, 0.7734], ["H", "2a", 0.0972, 0.0761, 0.0309], ["H", "2a", 0.0959, 0.6975, 0.5032], ["H", "2a", 0.1627, 1.0081, 0.4273], ["H", "2a", 0.1532, 0.7883, 0.1387], ["H", "2a", 0.1612, 0.7992, 0.8402], ["H", "2a", 0.2345, 0.7633, 0.3006], ["H", "2a", 0.1894, 0.1146, 0.6354], ["H", "2a", 0.1563, 0.3664, 0.993], ["H", "2a", 0.313, 0.0791, 0.7868], ["H", "2a", 0.295, 0.3916, 0.838], ["H", "2a", 0.3277, 0.1476, 0.2039], ["H", "2a", 0.3661, 0.5908, 0.6541], ["H", "2a", 0.412, -0.0409, 0.1197], ["H", "2a", 0.3697, 0.4953, 0.4321], ["H", "2a", 0.401, 0.2354, 0.4368], ["H", "2a", 0.4328, 0.1882, 0.6735], ["H", "2a", 0.4297, 0.6981, 1.0032], ["H", "2a", 0.498, 0.8774, 0.907], ["O", "2a", 0.1305, 0.497, 0.9618], ["O", "2a", 0.2172, 0.1396, 0.015]], "relaxed_in": "r²SCAN+rVV10", "starting_structure": "a measured one from the Crystallography Open Database"}, "values": {"band_gap_eV": 5.78, "gap_type": "indirect, but nearly direct", "valence_top_at": "zone-boundary point k = (0.5, 0, 0)", "conduction_bottom_at": "near k = (0.41, 0, −0.27)", "least_direct_gap_eV": 5.79, "least_direct_gap_at": "near k = (0.41, 0, −0.27)", "band_gap_with_spin_orbit_eV": 5.78}, "ground_state": {"method": "r²SCAN+rVV10", "program": "dft", "energy_above_hull_meV_per_atom": 131, "band_gap_eV": 4.8, "magnetic_order": "none"}, "notes_on_the_results": {"notes": ["At their nearest, the two edges' k-points lie 0.19 Å⁻¹ apart.", "Spin–orbit coupling doesn't change the gap in r²SCAN on this structure, and so is taken not to change HSE06's.", "The remaining notes are on the crystal's structure and ground state.", "The crystal's relaxation moved far from the starting structure.", "Its volume ends 11% smaller and its cell's c ends 16% shorter than in the measured structure from which it began. The calculation leaves out thermal and zero-point expansion.", "Another structure of this formula, a measured one (COD 2206542) in space group P2_12_12_1, made of separate C₆H₁₀O molecules, lies 31 meV per atom below the crystal."]}, "run_times": {"this_property": ["HSE06 single point with band energies (68 atoms, 12 k-points, bands at 9 k-points): 58 s on 16 vCPUs (Intel Xeon).", "r²SCAN single point, 2 runs (68 atoms): 16 s (24 k-points) and 31 s (90 k-points) on 16 vCPUs (Intel Xeon).", "r²SCAN single point with band energies, 3 runs (68 atoms, 24 k-points): from 27 s (bands at 11 k-points) to 46 s (bands at 76 k-points) on 16 vCPUs (Intel Xeon), summing to 1.9 min.", "r²SCAN+SOC single point with band energies (68 atoms, 24 k-points, with a search for the band edges over many further k-points): 4.5 min on 16 vCPUs (Intel Xeon).", "Together these used 2.2 vCPU-hours.", "Of these, the runs added for a study of the band edges with spin–orbit coupling (methods run: r²SCAN, r²SCAN+SOC) used 1.9 vCPU-hours.", "A calculation may also rest on runs that weren't added for it."]}}